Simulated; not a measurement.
{"formula": "Sr2NiAgAs2", "space_group": "P-6m2", "property": "magnetocrystalline anisotropy and orbital moments", "method": {"name": "r²SCAN with spin–orbit coupling, in the projected form, by second variation, summed by tetrahedra", "program": "dft", "known_error": "On 20 ferromagnetic metals in our tests, given their measured structures and orders, it had the measured easy direction for 16 and the anisotropy constant within a factor of two for 10, but another order can reverse its sign. r²SCAN has no unique form for spins that can tilt. On 60 random magnets with small cells, in the DFT code but with smearing, older PAW data and coarser k-meshes, the spin–orbit part in its multicollinear form, which we trust less, differed from the projected form's by a median of 21%, and had the other sign for 6. In the projected form, second variation came within 10% of self-consistent runs for 56 of the 58 of those that had both."}, "notes": ["The anisotropy is for 0 K, and includes the dipolar energy. We haven't tested the orbital moments against measurements."], "caution": "The crystal's structure or ground state is in some doubt; see the notes after the results.", "structure": {"cell": {"a": 4.303, "c": 8.752}, "sites": [["Sr", "2g", 0, 0, 0.2401], ["Ni", "1c", "1/3", "2/3", 0], ["Ag", "1f", "2/3", "1/3", 0.5], ["As", "1d", "1/3", "2/3", 0.5], ["As", "1e", "2/3", "1/3", 0]], "relaxed_in": "r²SCAN", "starting_structure": "a calculated one from the Open Quantum Materials Database"}, "values": {"anisotropy_constant_MJ_per_m3": 0.23, "anisotropy_energy_meV_per_magnetic_atom": 0.2, "easy_axis": "c", "direction_is_clear_of_the_k_point_error": false, "orbital_moments_μB": {"spins along c": {"Ni": 0.029}, "spins along a": {"Ni": 0.025}}}, "ground_state": {"method": "r²SCAN", "program": "dft", "energy_above_hull_meV_per_atom": 68, "magnetic_order": "ferromagnetic", "kind_of_order_is_decided_in_this_method": false}, "notes_on_the_results": {"notes": ["Spin–orbit coupling is added to the collinear state by second variation. In r²SCAN the spin moments within atomic spheres are Ni 0.14 μB.", "The easy axis comes out as c. Spins at right angles to it, along a, cost 0.200 meV per magnetic atom more, so K = 0.228 MJ/m³, to within about 0.206 from the k-points and how they are summed. K is too near its error, so which direction is easier isn't settled.", "In meV per magnetic atom, the energy along a less that along c is made of +0.071 from spin–orbit coupling in second variation with smearing, +0.129 from removing the smearing and +0.000 from the dipolar fields between the atoms (without a sample's shape). Half the change in each element's spin–orbit energy is Sr +0.001, Ni +0.069, Ag +0.000, As −0.002. That splits what two elements cause together equally between them, and would add up to the first part if second order were exact. The shares leave out what removing the smearing adds, so they are at best a rough guide to which element causes the anisotropy.", "Orbital moments are means over a site's atoms, projected on orthogonalised (Löwdin) atomic orbitals, in second variation, and positive where parallel to the atom's spin.", "The dipolar part is summed over the spin density of the run without spin–orbit coupling. It leaves out each atom's field on itself, taking an atom to be all the points that lie nearest to it.", "In its projected form, r²SCAN sees the spin density only along the direction that is being tested, so a tilt of the spins away from that direction has no exchange field.", "The finest k-mesh has 10,935 points. The directions' energies are summed on it by tetrahedra, which have no smearing but converge more slowly with the k-mesh. The density, the spin and orbital moments and the elements' shares have a Gaussian smearing of 0.1 eV. The PAW data and the cutoff, of 528 eV, are the defaults of the DFT code.", "The remaining notes are on the crystal's structure and ground state.", "The magnetic order is undecided, since the lowest states are too close to rank with confidence. DFT often gives a metal weak moments that the real one lacks, so this one's may not be real."]}, "run_times": {"this_property": ["r²SCAN single point (6 atoms, 405 k-points, spin-polarised): 58 s on 4 vCPUs (Intel Xeon).", "NumPy and SciPy, dipolar sum over the spin density: 7 s on 4 vCPUs (Intel Xeon).", "r²SCAN single point with force-theorem magnetic anisotropy, continued from the converged state, 2 runs (6 atoms, 405 k-points, spin-polarised): 4.5 min (3,240-point k-mesh for the non-self-consistent bands) and 9.5 min (10,935-point k-mesh for the non-self-consistent bands) on 4 vCPUs (Intel Xeon).", "Together these used 61 vCPU-minutes."]}}